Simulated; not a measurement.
{"formula": "YAgCr2O8", "space_group": "I-4m2", "property": "phonon spectrum", "method": {"name": "harmonic phonons by finite displacements in r²SCAN", "program": "The DFT code for the forces and phonopy 4.13 for the dynamical matrices, with our own scripts for the force constants, their interpolation and the sums", "known_error": "In our tests of r²SCAN on insulators without moments, the highest optical frequency at Γ, without any longitudinal shift, was typically 1.3% from the measured one (91 crystals) and the entropy at 298 K 1.2% (62), with nine in ten within about 6 and 4%, but one soft polar mode was 30% too low. Those tests had phonopy's usual interpolation, and not this one, which hasn't been tested against measurement. It's least sure for the softest sound waves, which it can make too stiff or too soft, and so for the displacements, above all in layers, chains or molecules."}, "notes": ["The force constants are from frozen waves at 4 distinct wavevectors, on a superlattice that is at least 11 Å across.", "The LO–TO splitting is from Born charges and ε∞ found by perturbation theory with r²SCAN.", "The optical frequencies at Γ are without the shift of the longitudinal modes.", "The sums over the modes are given whether or not the crystal survives to each temperature, and leave out anharmonicity and thermal expansion.", "An instability between the calculated wavevectors could be missed, as could a weak one to a uniform strain.", "The Debye temperature is that of a Debye spectrum with the same mean frequency, and can lie far from the usual one, which rests on the sound waves.", "Wavevectors q are in the reciprocal axes of the conventional cell.", "The remaining notes are on the crystal's structure and ground state.", "The gap in r²SCAN is typically 20 to 30% too narrow, by our tests."], "values": {"has_imaginary_modes": false, "highest_frequency_cm-1": 992, "optical_frequencies_at_gamma_cm-1": [51, 81, 81, 98, 113, 113, 148, 148, 156, 180, 202, 210, 210, 226, 226, 307, 349, 349, 359, 359, 381, 390, 390, 436, 468, 871, 871, 871, 875, 897, 909, 909, 936], "highest_longitudinal_frequency_at_gamma_cm-1": 980, "frequencies_at_zone_boundary_cm-1": {"q = (0, 0, 1)": [39, 39, 76, 97, 98, 98, 128, 128, 135, 143, 154, 154, 182, 202, 207, 207, 224, 224, 318, 335, 347, 347, 366, 379, 379, 390, 433, 476, 862, 865, 865, 917, 917, 927, 929, 954], "q = (1/2, 0, 1/2)": [55, 64, 87, 91, 99, 101, 102, 108, 145, 155, 164, 170, 183, 205, 213, 216, 220, 230, 315, 343, 354, 358, 366, 369, 380, 391, 419, 482, 866, 870, 876, 882, 900, 901, 926, 992], "q = (1/2, 1/2, 0)": [64, 68, 87, 96, 102, 116, 122, 127, 131, 137, 140, 169, 180, 191, 206, 206, 211, 223, 322, 341, 342, 345, 367, 370, 390, 398, 435, 471, 867, 868, 890, 891, 909, 911, 929, 977]}, "dispersion_cm-1": {"(ζ, 0, 0)": {"ζ = 0": [0, 0, 0, 51, 81, 82, 98, 113, 113, 148, 156, 162, 180, 202, 210, 219, 226, 252, 307, 349, 349, 359, 359, 381, 390, 390, 436, 468, 871, 871, 875, 897, 904, 909, 936, 960], "ζ = 1/2*": [31, 56, 85, 87, 92, 104, 113, 126, 128, 146, 150, 157, 183, 196, 208, 211, 221, 224, 315, 344, 345, 349, 367, 372, 385, 397, 434, 473, 866, 870, 882, 888, 913, 918, 930, 966], "ζ = 1": [39, 39, 76, 97, 98, 98, 128, 128, 135, 143, 154, 154, 182, 202, 207, 207, 224, 224, 318, 335, 347, 347, 366, 379, 379, 390, 433, 476, 862, 865, 865, 917, 917, 927, 929, 954]}, "(ζ, ζ, 0)": {"ζ = 0": [0, 0, 0, 51, 81, 82, 98, 113, 113, 148, 156, 162, 180, 202, 210, 219, 226, 252, 307, 349, 349, 359, 359, 381, 390, 390, 436, 468, 871, 871, 875, 897, 904, 909, 936, 960], "ζ = 1/4*": [39, 60, 70, 71, 89, 98, 103, 121, 123, 143, 151, 166, 178, 192, 206, 213, 227, 239, 313, 343, 346, 351, 371, 373, 387, 394, 436, 470, 867, 869, 883, 897, 906, 909, 931, 969], "ζ = 1/2": [64, 68, 87, 96, 102, 116, 122, 127, 131, 137, 140, 169, 180, 191, 206, 206, 211, 223, 322, 341, 342, 345, 367, 370, 390, 398, 435, 471, 867, 868, 890, 891, 909, 911, 929, 977]}, "(0, 0, ζ)": {"ζ = 0": [0, 0, 0, 51, 81, 81, 98, 113, 113, 148, 148, 156, 193, 210, 210, 226, 226, 283, 307, 349, 349, 359, 359, 381, 390, 390, 436, 473, 871, 871, 871, 875, 909, 909, 936, 980], "ζ = 1/2*": [50, 50, 64, 64, 85, 100, 100, 106, 143, 163, 165, 165, 179, 220, 220, 230, 231, 231, 311, 347, 357, 357, 364, 369, 369, 386, 420, 484, 865, 876, 880, 880, 901, 901, 927, 986], "ζ = 1": [39, 39, 76, 97, 98, 98, 128, 128, 135, 143, 154, 154, 182, 202, 207, 207, 224, 224, 318, 335, 347, 347, 366, 379, 379, 390, 433, 476, 862, 865, 865, 917, 917, 927, 929, 954]}}, "density_of_states": {"bin_width_cm-1": 50, "percent_of_modes": [1, 13, 13, 11, 12, 0, 8, 14, 3, 3, 0, 0, 0, 0, 0, 0, 0, 12, 7, 3]}, "mean_frequency_cm-1": 377, "mean_frequency_by_element_cm-1": {"Ag": 94, "Y": 167, "Cr": 443, "O": 422}, "debye_temperature_of_the_mean_frequency_K": 723, "widest_gap_cm-1": 378, "branch_groups": [{"branches": 18, "range_cm-1": [0, 283], "kinetic_energy_percent": {"O": 52, "Ag": 17, "Y": 16, "Cr": 15}}, {"branches": 1, "range_cm-1": [307, 322], "kinetic_energy_percent": {"O": 100}}, {"branches": 7, "range_cm-1": [335, 398], "kinetic_energy_percent": {"O": 85, "Cr": 14}}, {"branches": 1, "range_cm-1": [417, 436], "kinetic_energy_percent": {"O": 97}}, {"branches": 1, "range_cm-1": [468, 484], "kinetic_energy_percent": {"O": 77, "Cr": 22}}, {"branches": 7, "range_cm-1": [862, 936], "kinetic_energy_percent": {"O": 76, "Cr": 24}}, {"branches": 1, "range_cm-1": [954, 992], "kinetic_energy_percent": {"O": 70, "Cr": 29}}], "zero_point_energy_meV_per_atom": 70.1, "vibrational_free_energy_meV_per_atom": {"50 K": 70, "100 K": 67, "200 K": 55, "298 K": 36, "600 K": -60, "1000 K": -240}, "vibrational_entropy_J_per_K_mol_atoms": {"50 K": 2.2, "100 K": 7.0, "200 K": 15.8, "298 K": 22.6, "600 K": 37.2, "1000 K": 49.1}, "isochoric_heat_capacity_J_per_K_mol_atoms": {"50 K": 4.4, "100 K": 9.7, "200 K": 15.6, "298 K": 18.6, "600 K": 22.6, "1000 K": 24.0}, "isochoric_specific_heat_at_298_K_J_per_g_K": 0.52, "mean_on_site_force_constant_N_per_m": {"Ag": 66, "Y": 172, "Cr": 954, "O": 252}, "rms_displacement_along_one_axis_at_298_K_Å": {"Ag": 0.108, "Y": 0.081, "Cr": 0.085, "O": 0.122}, "rms_displacement_along_one_axis_at_0_K_Å": {"Ag": 0.044, "Y": 0.037, "Cr": 0.04, "O": 0.067}, "rms_displacement_by_axis_at_298_K_Å": {"Ag": {"c": 0.097, "perpendicular to c": 0.113}, "Y": {"c": 0.072, "perpendicular to c": 0.085}, "Cr": {"c": 0.074, "perpendicular to c": 0.09}, "O": {"c": 0.109, "perpendicular to c": 0.129}}}, "structure": {"cell": {"a": 7.142, "c": 6.282}, "sites": [["Ag", "2a", 0, 0, 0], ["Y", "2c", 0, 0.5, 0.25], ["Cr", "2b", 0, 0, 0.5], ["Cr", "2d", 0, 0.5, 0.75], ["O", "8i", 0.1884, 0, 0.6497], ["O", "8i", 0.322, 0, 0.0827]], "relaxed_in": "r²SCAN", "starting_structure": "a calculated one from the Alexandria database"}, "ground_state": {"method": "r²SCAN", "program": "dft", "energy_above_hull_meV_per_atom": 1, "magnetic_order": "none"}, "notes_on_the_results": {"notes": ["For the interpolation, each force constant, apart from the dipoles' part, which is summed by Ewald's method, is shared among its pair's periodic images, with weights that fall as the seventh power of their distance, and the shares are then adjusted to meet Born and Huang's conditions of rotational invariance and zero stress. That leaves the modes at the superlattice's own wavevectors as they were calculated.", "The zone's boundary is listed only where a wave doubles the cell. The softest mode there has 48% of its kinetic energy on Ag, 20% on O, 18% on Cr and 15% on Y, and moves the atoms mostly perpendicular to c. Ag moves furthest.", "The dispersion's lines are in the reciprocal axes of the conventional cell, and run from Γ up to the wave that doubles the primitive cell. A point with * is interpolated, which is least sure for the lowest branches, and can make a real mode imaginary, or an imaginary one real. At ζ = 0 the longitudinal modes have their shift for that direction."]}, "run_times": {"this_property": ["r²SCAN single point (12 atoms, 6×6×6 k-mesh): 20 s on 4 vCPUs (Intel Xeon).", "r²SCAN single point, 54 runs: from 9 s (12 atoms, 6×6×6 k-mesh) to 85 s (24 atoms, 108 k-points) on 16 vCPUs, summing to 20 min.", "r²SCAN DFPT permittivity and Born charges with their ground state (12 atoms, 144 k-points, further k-points of its own for the field's response): 14 s on 16 vCPUs (AMD EPYC).", "phonopy, phonon spectrum and thermal properties from given force constants (12 atoms): 5 s on 4 vCPUs (AMD EPYC).", "phonopy, phonon spectrum and thermal properties from given force constants (12 atoms): 26 s on 1 vCPU (Intel Xeon).", "phonopy, phonon density of states from given force constants (12 atoms): 10 s on 1 vCPU (Intel Xeon).", "phonopy, phonon dispersion from given force constants (12 atoms): 1 s on 1 vCPU (Intel Xeon).", "Together these used 5.5 vCPU-hours."]}}